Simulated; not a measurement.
{"formula": "Y2As", "space_group": "Cmcm", "property": "orbital make-up of the electronic states", "method": {"name": "r²SCAN+rVV10, with Löwdin's projections of the states", "program": "our DFT code", "known_error": "In our tests on 61 crystals, our DFT code and VASP agreed within 0.05 eV on a centre and 1 point on a share nine times in ten, but another choice of orbitals often changes a share by 10 to 60% of itself, and typically moves a centre by 0.1 eV, or by 0.3 for an early metal's d and 0.7 for a metal's p."}, "notes": ["Our DFT code projects the states on free atoms' orbitals, made orthogonal by Löwdin's method, and our own script averages over energy, so counts and shares are approximate.", "A shell's centre is the mean energy of the middle 80% of its filled states, over all its element's atoms, and its marks are the means around their 10% and 90% points. Its count includes its share of the bonds, so a formally empty shell has one too.", "Energies are from the Fermi level, and states are counted down to −17 eV. A shell may have gaps between its marks, so its centre is a mean and needn't be a level. Weight in a distant band can pull a mark far out, and the centre too.", "Densities of states are of both spins, and are converged to about 5%, except beside narrow peaks and in dips. Those at the Fermi level are averaged over about 0.1 eV, so beside a steep edge they take in its tail.", "The rest of the states lies in shells that aren't named, such as most elements' outer s, or in no orbital, as between the atoms. Most metals' empty p shells aren't projected on, so their neighbours' counts and shares take in part of that weight.", "The d shell of Y is wide enough to take in part of the neighbours' states, so its weight in the filled states and at the Fermi level can be too high."], "caution": "The crystal's structure or ground state is in some doubt; see the notes after the results.", "values": {"filled_shells": {"Y 4d": {"electrons_per_atom": 2.1, "centre_eV": -1.87, "lower_mark_eV": null, "upper_mark_eV": -0.3}, "As 4s": {"electrons_per_atom": 1.5, "centre_eV": -11.27, "lower_mark_eV": -11.6, "upper_mark_eV": -10.6}, "As 4p": {"electrons_per_atom": 3.9, "centre_eV": -3.34, "lower_mark_eV": -4.4, "upper_mark_eV": -2.2}}, "states_at_the_fermi_level_per_eV_per_atom": 0.64, "mean_states_per_eV_per_atom_in_ranges_from_the_fermi_level": {"−1.5 to 0 eV": 0.63, "−0.3 to 0 eV": 0.59, "0 to 0.3 eV": 0.82, "0 to 1.5 eV": 0.75}, "shares_at_the_fermi_level_percent": {"Y 4d": 88, "As 4p": 4, "the rest": 8}, "states_at_the_fermi_level_per_eV_per_atom_of_its_element": {"Y 4d": 0.85, "As 4s": 0.006, "As 4p": 0.07}}, "structure": {"cell": {"a": 3.932, "b": 12.934, "c": 6.012}, "sites": [["Y", "4a", 0, 0, 0], ["Y", "4c", 0, 0.2919, 0.25], ["As", "4c", 0, 0.6316, 0.25]], "relaxed_in": "r²SCAN+rVV10", "starting_structure": "a calculated one from the Alexandria database"}, "ground_state": {"method": "r²SCAN+rVV10", "program": "our DFT code", "energy_above_hull_meV_per_atom": 124, "magnetic_order": "ferromagnetic"}, "notes_on_the_results": {"notes": ["Part of Y 4d lies far down, among the s bands, which pull its lower mark down to −6.3 eV, so that isn't given as a value.", "Within 1.5 eV of the Fermi level the density of states, per eV and atom and averaged over about 0.1 eV, is highest (1.03) at −0.60 eV. It stays above half of that from −1.03 to +1.48 eV. Within 1.5 eV of the Fermi level it is lowest (0.27) at the lower end of that range.", "The remaining notes are on the crystal's structure and ground state.", "DFT often gives a metal weak moments that the real one lacks, so this one's may not be real."]}, "run_times": {"this_property": ["Our DFT code, r²SCAN+rVV10 single point with density of states (6 atoms, 600 k-points, 3,564-point k-mesh for the density of states, spin-polarised): 74 s on 16 vCPUs (Intel Xeon)."]}}